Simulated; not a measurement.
{"formula": "Sr2NiPtN", "space_group": "P4/mmm", "property": "electric field gradients and quadrupole couplings", "method": {"name": "r²SCAN", "program": "our DFT code", "known_error": "In our tests on 74 crystals, 83 quadrupole couplings of various elements lay typically 10% from the measured ones, and within 25% four times in five, though small ones can be far off."}, "notes": ["The gradients are for atoms at rest. Vzz is the tensor's principal value of largest size. A coupling is the size of eQVzz/h, for the isotope's tabulated quadrupole moment Q (Stone, IAEA, INDC(NDS)-0833, 2021).", "Spin–orbit coupling is left out, which can move the gradients at and beside Pt. In our tests it moved some heavy elements' by next to nothing, and Bi's in Bi₂Se₃ by over half.", "The gradient at Ni is less sure than the known error says. In our repeats of gradients over 0.3 × 10²¹ V/m² that passed our other checks, our DFT code's and VASP's sizes differed by over a quarter at 17 of 48 sites of Ni and 12 of 44 of Ir, against 4% of all others."], "caution": "Some of these results are doubtful; see the notes after them.", "values": {"sites": {"Sr": {"Vzz_1e21_V_per_m2": -10.4, "asymmetry": 0.8, "isotope": "87Sr", "quadrupole_coupling_size_MHz": 76.5, "highest_NQR_line_MHz": 12.1}, "Ni": {"Vzz_1e21_V_per_m2": -2.71, "asymmetry": 0.0, "isotope": "61Ni", "quadrupole_coupling_size_MHz": 10.6, "highest_NQR_line_MHz": 5.3}, "Pt": {"Vzz_1e21_V_per_m2": null}, "N": {"Vzz_1e21_V_per_m2": -2.18, "asymmetry": 0.0, "Vzz_axis": "along c (towards a neighbouring Ni)", "isotope": "14N", "quadrupole_coupling_size_MHz": 1.08, "highest_NQR_line_MHz": 0.809}}}, "structure": {"cell": {"a": 5.32, "c": 3.53}, "sites": [["Sr", "2e", 0, 0.5, 0.5], ["Ni", "1a", 0, 0, 0], ["Pt", "1c", 0.5, 0.5, 0], ["N", "1b", 0, 0, 0.5]], "relaxed_in": "r²SCAN", "starting_structure": "a calculated one from the Alexandria database"}, "ground_state": {"method": "r²SCAN", "program": "our DFT code", "energy_above_hull_meV_per_atom": 57, "magnetic_order": "none"}, "notes_on_the_results": {"notes": ["In 10²¹ V/m², Vzz comes out as −11.9 (asymmetry 0.00) at Pt. That isn't given as a value, since it's what is left of large parts that cancel, on which our codes have disagreed.", "By Löwdin's projections, N's p orbital along the axis of Vzz holds 1.47 electrons, and the two across it 1.40 each on average. These counts move charge from anions to cations, so they compare only between sites with like neighbours, and to about 0.03 electron. In our tests an imbalance of under 0.2 electron followed the gradient poorly.", "At Sr and Ni, a coarser mesh of k-points may change the gradient by up to a quarter, or by 0.04 × 10²¹ V/m² where it is small."]}, "run_times": {"this_property": ["Our DFT code, r²SCAN single point with electric field gradients, 2 runs (5 atoms): 20 s (1,944 k-points) and 29 s (3,872 k-points) on 4 vCPUs (AMD EPYC).", "Our DFT code, r²SCAN single point (5 atoms, 882 k-points): 13 s on 4 vCPUs (AMD EPYC).", "Together these used 4.1 vCPU-minutes."]}}